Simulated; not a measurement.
{"formula": "Y6Mg5Ag", "space_group": "Cmmm", "property": "relaxed structure and formation energy", "method": {"name": "r²SCAN", "program": "dft", "known_error": "On alloys and other crystals with few anions or none in our tests, it missed measured formation enthalpies by 0.05 eV per atom and volumes by 1.5% on average. Its competing phases and elements may have used any of our builds. Put on one zero, their energies agreed within 0.13 meV per atom in nine of ten, but about one magnetic run in fifty ended in another state."}, "notes": ["A learned potential took the relaxation's first steps, and DFT finished it. No distortion of lower symmetry was looked for, except any that an order of spins or orbitals brings, so the crystal may be unstable against one.", "The hull is built from a list of measured and predicted phases of these elements, in the same method. Most of those were relaxed by a learned potential and then loosely by DFT, which in a few left the potential's cell as it was.", "In our tests the cohesive energies of 22 transition metals missed by 0.4 eV per atom on average, and a compound carries its elements' errors in proportion.", "The states at the Fermi level are averaged over about 0.1 eV.", "A label such as Y1 counts that element's sites, in the structure's order.", "The formation energy is relative to hcp Y (ferromagnetic in r²SCAN, unlike the real metal; the moments lower that metal by about 40 meV per Y atom), hcp Mg and fcc Ag.", "Our list of phases has no other structure of this formula, so none was compared."], "structure": {"cell": {"a": 5.356, "b": 16.077, "c": 7.537}, "sites": [["Y", "4k", 0, 0, 0.2591], ["Y", "8n", 0, 0.3378, 0.2543], ["Mg", "2b", 0.5, 0, 0], ["Mg", "4i", 0, 0.1688, 0], ["Mg", "4j", 0, 0.1734, 0.5], ["Ag", "2c", 0.5, 0, 0.5]], "relaxed_in": "r²SCAN", "before_relaxation": {"source": "a calculated one from the Alexandria database", "space_group": "Cmmm", "cell": {"a": 5.356, "b": 16.08, "c": 7.486}, "sites": [["Y", "4k", 0, 0, 0.2555], ["Y", "8n", 0, 0.3367, 0.2515], ["Mg", "2b", 0.5, 0, 0], ["Mg", "4i", 0, 0.1684, 0], ["Mg", "4j", 0, 0.173, 0.5], ["Ag", "2c", 0.5, 0, 0.5]]}}, "values": {"formation_energy_eV_per_atom": -0.129, "energy_above_hull_meV_per_atom": 18, "cohesive_energy_eV_per_atom": 3.14, "band_gap_eV": 0.0, "states_at_fermi_level_per_eV_per_atom": 1.04, "unenhanced_sommerfeld_coefficient_mJ_per_K2_per_mol_of_atoms": 2.45, "density_g_per_cm3": 3.9, "volume_Å3_per_atom": 27.04, "magnetic_order": "none", "dimensions_of_bonding": 3, "is_polar": false, "nearest_neighbours_Å": {"Y–Ag": 3.2, "Y–Mg": 3.23}, "neighbours": {"Y1": "2 Ag at 3.24 Å, 6 Mg (2 at 3.31, 2 at 3.33 and 2 at 3.34 Å) and 6 Y (1 at 3.63, 4 at 3.74 and 1 at 3.91 Å)", "Y2": "1 Ag at 3.20 Å, 7 Mg at 3.23 to 3.32 Å and 6 Y at 3.70 to 3.89 Å", "Mg1": "8 Y (4 at 3.24 and 4 at 3.31 Å)", "Mg2": "8 Y (4 at 3.30, 2 at 3.32 and 2 at 3.34 Å)", "Mg3": "8 Y (2 at 3.23, 4 at 3.26 and 2 at 3.33 Å) and 2 Mg at 3.64 Å", "Ag": "8 Y (4 at 3.20 and 4 at 3.24 Å) [cube]"}, "shortest_distances_of_other_pairs_Å": {"Mg–Ag": 3.77}, "lowest_mixture_of_other_formulas": [{"formula": "YMg", "space_group": "Pm-3m", "share_of_atoms": 0.833, "formation_energy_eV_per_atom": -0.112, "structure_is_from": "the Materials Project"}, {"formula": "YAg", "space_group": "Pm-3m", "share_of_atoms": 0.167, "formation_energy_eV_per_atom": -0.323, "structure_is_from": "the Materials Project"}], "energy_above_that_mixture_meV_per_atom": 18}, "notes_on_the_results": {"notes": ["The relaxed crystal is itself among the listed phases, one from Alexandria.", "No lower state came from starting with parallel or opposed spins. The first, coarse run had moments, which died in the relaxation."]}, "run_times": {"relaxation_and_ground_state": ["The learned potential PET-MAD, first guess at the structure, which DFT may not use (12 atoms): 12 s on 4 vCPUs (AMD EPYC).", "r²SCAN single point, 12 runs (12 atoms): from 11 s (120 k-points, light settings) to 41 s (120 k-points, spin-polarised, light settings) on 4 vCPUs (AMD EPYC), summing to 4.6 min.", "r²SCAN single point, 7 runs: from 9 s (12 atoms, 270 k-points) to 31 s (24 atoms, 96 k-points, spin-polarised, light settings) on 16 vCPUs (AMD EPYC), summing to 2.5 min.", "r²SCAN relaxation, 2 runs (12 atoms, 144 k-points, spin-polarised, 4 steps): 31 to 40 s each on 16 vCPUs (AMD EPYC).", "r²SCAN single point with band energies (12 atoms, 144 k-points, bands at 116 k-points): 16 s on 16 vCPUs (AMD EPYC).", "Together these used 83 vCPU-minutes."]}}